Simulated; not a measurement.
{"formula": "Sr6Cu3N5", "space_group": "P4_2mc", "property": "elastic stiffness", "method": {"name": "r²SCAN, from the stresses under strains of about 1% with the atoms relaxed, at 0 K", "program": "dft", "known_error": "In our tests of r²SCAN on semiconductors and insulators without moments, the bulk modulus was typically 6% from the measured one (167 crystals), and the shear modulus 4%, mostly too high (57)."}, "notes": ["The constants are the independent ones, in Voigt's notation, with x along a and y in the plane of a and b.", "The first three moduli are a polycrystal's, as Hill's means of Reuss's and Voigt's bounds, and they give the sound speeds and the Debye temperature. The hydrostatic bulk modulus is a single crystal's, in the limit of zero pressure. The minimum conductivity is Cahill's estimate of what vibrations alone would carry in the same solid fully disordered, at high temperature, and isn't the crystal's.", "An elastically stable crystal can still have unstable vibrations."], "values": {"bulk_modulus_GPa": 67.1, "shear_modulus_GPa": 30.2, "young_modulus_GPa": 78.7, "poisson_ratio": 0.3, "elastically_stable": true, "elastic_constants_GPa": {"C11": 130, "C12": 34.5, "C13": 44.9, "C33": 98.6, "C44": 27.9, "C66": 22.0}, "density_g_per_cm3": 4.79, "hydrostatic_bulk_modulus_GPa": 66.8, "bulk_modulus_bounds_GPa": [66.8, 67.4], "shear_modulus_bounds_GPa": [29.2, 31.1], "universal_anisotropy_index": 0.34, "bulk_over_shear_modulus": 2.22, "young_moduli_along_x_y_z_GPa": [107, 107, 74.0], "linear_compressibilities_along_x_y_z_per_TPa": [4.42, 4.42, 6.12], "longitudinal_sound_speed_km_per_s": 4.74, "transverse_sound_speed_km_per_s": 2.51, "mean_sound_speed_km_per_s": 2.81, "debye_temperature_K": 310, "minimum_lattice_thermal_conductivity_W_per_m_K": 0.75}, "structure": {"cell": {"a": 8.632, "c": 7.325}, "sites": [["Sr", "2a", 0, 0, 0], ["Sr", "2c", 0, 0.5, 0.0213], ["Sr", "8f", 0.2662, 0.3039, 0.7071], ["Cu", "2b", 0.5, 0.5, 0.4689], ["Cu", "4d", 0.3597, 0, 0.9291], ["N", "2c", 0, 0.5, 0.6262], ["N", "4d", 0.2202, 0, 0.7373], ["N", "4e", 0.2877, 0.5, 0.9804]], "relaxed_in": "r²SCAN", "starting_structure": "a measured one from the Crystallography Open Database"}, "ground_state": {"method": "r²SCAN", "program": "dft", "energy_above_hull_meV_per_atom": 0, "magnetic_order": "none"}, "notes_on_the_results": {"notes": ["The remaining notes are on the crystal's structure and ground state.", "At its size, the gap in r²SCAN is typically 20 to 40% too narrow, by our tests, and can be under half the real one."]}, "run_times": {"this_property": ["r²SCAN relaxation in a fixed cell for the elastic constants, 5 runs (28 atoms, 96 k-points): from 48 s (3 steps) to 2.1 min (5 steps) on 16 vCPUs (AMD EPYC), summing to 7.6 min.", "r²SCAN single point for the elastic constants (28 atoms, 96 k-points): 24 s on 16 vCPUs (AMD EPYC).", "Together these used 2.1 vCPU-hours."]}}